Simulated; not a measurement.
{"formula": "NaLa2SbO6", "space_group": "R-3", "property": "Mössbauer parameters", "of": {"nucleus": "121Sb"}, "method": {"name": "r²SCAN", "program": "dft", "known_error": "In our tests its isomer shifts missed 16 measured ones by 0.5 mm/s on average, and its quadrupole couplings missed 83 measured ones of various elements, three of them Sb's, by 10% in the median."}, "notes": ["The parameters are for atoms at rest. Velocities are for the γ ray of 37.13 keV. The coupling is eQVzz, for the ground level's tabulated quadrupole moment Q of −543 mb (Stone, IAEA, INDC(NDS)-0833, 2021).", "The isomer shift is against InSb, from the density at the nucleus by a straight line that is fitted to the measured shifts of 16 sites. In our tests that line put InSb itself at +0.47 mm/s, and not at zero. How well it ranks similar crystals hasn't been tested.", "Spin–orbit coupling is left out, which can move the gradients at and beside Sb. In our tests it moved some heavy elements' by next to nothing, and Bi's in Bi₂Se₃ by over half.", "The remaining notes are on the crystal's structure and ground state.", "The gap in r²SCAN is typically 20 to 30% too narrow, by our tests."], "values": {"sites": {"Sb": {"isomer_shift_mm_per_s": 8.26, "quadrupole_coupling_mm_per_s": 0.07, "Vzz_1e21_V_per_m2": -0.165, "asymmetry": 0, "Vzz_axis": "along c"}}}, "structure": {"cell": {"a": 5.875, "c": 13.801}, "sites": [["Na", "3a", 0, 0, 0], ["La", "6c", 0, 0, 0.2571], ["Sb", "3b", 0, 0, 0.5], ["O", "18f", 0.0499, 0.2967, 0.583]], "relaxed_in": "r²SCAN", "starting_structure": "a calculated one from the Alexandria database"}, "ground_state": {"method": "r²SCAN", "program": "dft", "energy_above_hull_meV_per_atom": 30, "magnetic_order": "none"}, "notes_on_the_results": {"notes": ["By Löwdin's projections, Sb's valence shell holds 0.96 s and 1.82 p electrons, of which the p orbital along the axis of Vzz holds 0.61 electrons, and the two across it 0.61 each on average. These counts move charge from anions to cations, so they compare only between sites with like neighbours, and to about 0.03 electron. In our tests an imbalance of under 0.2 electron followed the gradient poorly. In a few test crystals an s electron was worth about −19 mm/s of shift, and a p electron +1.", "The remaining notes are on the crystal's structure and ground state.", "The crystal lies 30 meV per atom above another structure of this formula, one from our own calculations in space group P2_1/c."]}, "run_times": {"this_property": ["r²SCAN single point with electric field gradients (10 atoms, 7×7×7 k-mesh): 15 s on 4 vCPUs (Intel Xeon).", "r²SCAN single point (10 atoms, 7×7×7 k-mesh): 16 s on 4 vCPUs (Intel Xeon).", "Together these used 2.1 vCPU-minutes."]}}